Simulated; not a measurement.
{"formula": "HfV6Sn4", "space_group": "R-3m", "property": "electric field gradients and quadrupole couplings", "method": {"name": "r²SCAN", "program": "dft", "known_error": "In our tests on 74 crystals, none a known magnet or with a U, 83 quadrupole couplings lay typically 10% from the measured ones, but small ones can be far off, and in four salts with nearly degenerate d orbitals Fe's Mössbauer splittings were mostly 1.6 to 3 times too large."}, "notes": ["The gradients are for atoms at rest. Vzz is the tensor's principal value of largest size. A coupling is the size of eQVzz/h, for the isotope's tabulated quadrupole moment Q (Stone, IAEA, INDC(NDS)-0833, 2021). A site's number counts its element's sites in the structure's order.", "Spin–orbit coupling is left out, which can move the gradients at and beside Hf and Sn. In our tests it moved some heavy elements' by next to nothing, and Bi's in Bi₂Se₃ by over half.", "The remaining notes are on the crystal's structure and ground state.", "r²SCAN can give a metal moments that are too large, or that the real one lacks, and can choose the wrong order."], "caution": "Some of these results are doubtful; see the notes after them.", "structure": {"cell": {"a": 5.494, "c": 21.807}, "sites": [["Hf", "3a", 0, 0, 0], ["V", "18h", 0.1531, 0.8469, 0.4389], ["Sn", "6c", 0, 0, 0.1298], ["Sn", "6c", 0, 0, 0.3296]], "relaxed_in": "r²SCAN", "starting_structure": "a calculated one from the Open Quantum Materials Database"}, "values": {"sites": {"Hf": {"Vzz_1e21_V_per_m2": -13.0, "asymmetry": 0.01, "isotope": "177Hf", "quadrupole_coupling_size_MHz": 1060, "highest_NQR_line_MHz": 227}, "V": {"Vzz_1e21_V_per_m2": -5.52, "asymmetry": 0.28, "Vzz_axis": "at right angles to c", "isotope": "51V", "quadrupole_coupling_size_MHz": 6.94, "highest_NQR_line_MHz": 1.48}, "Sn1": {"Vzz_1e21_V_per_m2": -6.86, "asymmetry": 0.02}, "Sn2": {"Vzz_1e21_V_per_m2": -19.5, "asymmetry": 0.02}}}, "ground_state": {"method": "r²SCAN", "program": "dft", "energy_above_hull_meV_per_atom": 55, "magnetic_order": "ferrimagnetic", "kind_of_order_is_decided_in_this_method": false}, "notes_on_the_results": {"notes": ["By Löwdin's projections, V's d orbitals hold 4.01 electrons, and dxy + dx²−y² − (dxz + dyz)/2 − dz² is −0.18, with z along the axis of Vzz. These counts move charge from anions to cations, so they compare only between sites with like neighbours, and to about 0.03 electron. A positive imbalance makes Vzz more positive, but uneven p orbitals, which aren't counted, often outweigh it.", "At Hf, Sn1 and Sn2, a coarser mesh of k-points may change the gradient by up to a quarter, or by 0.04 × 10²¹ V/m² where it is small.", "The gradients are those of the magnetic state, whose order, uneven filling of the orbitals or slight distortion can give a site a gradient or an asymmetry that the structure's symmetry forbids. Where it makes a site's atoms differ, the largest is given. Vzz runs from −5.52 to −5.25 at V. An NQR line leaves out the hyperfine field of that order, which would split it.", "The remaining notes are on the crystal's structure and ground state.", "The magnetic order is undecided, since the lowest states are too close to rank with confidence.", "In its magnetic order, a distortion strains the crystal by up to 0.4% and shifts atoms by up to 0.03 Å, which is averaged out in the structure that is given."]}, "run_times": {"this_property": ["r²SCAN single point with electric field gradients, 2 runs (11 atoms, spin-polarised): 89 s (486 k-points) and 2.9 min (1,152 k-points) on 16 vCPUs (AMD EPYC).", "r²SCAN single point (11 atoms, 486 k-points, spin-polarised): 1.7 min on 16 vCPUs (AMD EPYC).", "Together these used 97 vCPU-minutes."]}}